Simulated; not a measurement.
{"material": "amorphous Al₂Hf₂O₇ on InGaAs₂", "family": "amorphous oxides melted in DFT on cubic channels", "design": {"channel": "InGaAs2", "host": "Al", "guest": "Hf", "share": 0.5, "nitrogen": 0}, "what": "one periodic stack of amorphous Al₂Hf₂O₇ and InGaAs₂(001), with two interfaces", "formula": "Al28Ga24Hf28In24As40O110", "method": "A stack is periodic, with two abrupt interfaces on InGaAs₂(001), and has no native oxide, interlayer, hydrogen or fixed charge. Both of the channel's faces end in Ga and In. The insulator has just enough extra anions to take the electrons of the faces' cut bonds. The channel is an unstrained, ordered cell of eight atoms, and not a random alloy. The insulator was first melted and quenched between the faces by the learned potential PET-MAD. It was melted again by Langevin dynamics in r²SCAN (420 eV, Γ point, steps of 3 fs, every mass set to 25 u), for 3.6 ps at 4500 K, and cooled over 8.1 ps. The channel was held as the potential had left it, and its outer three planes were freed below 1100 K. Then r²SCAN relaxed it for up to about eight steps at one k-point, with the channel's inner planes held, and lined up the two sides by the potentials at their atoms. The insulator's edges are medians over 6 cells of the glass alone, which PET-MAD quenched and r²SCAN relaxed. They are from PBE0 with 1/ε∞ of exact exchange, in one snapshot of PET-MAD's zero-point and 300 K vibrations. The channel's edges are HSE06's at r²SCAN's lattice, with the valence edge raised as spin–orbit coupling raises r²SCAN's. The code is our DFT code, but for the channel's lattice and spin–orbit shift and the glass's ε∞, which are VASP's.", "check_against_measurements": {"summary": "This method failed its check, on eight pairs whose measured values were already known, all by internal photoemission in one group. The insulator's conduction edge over the channel's valence edge was 0.46 eV off about its mean miss (root mean square), where 0.35 was asked. The same stacks gave about 0.6 without the DFT melt, and one value for every pair would give 0.22. The edge lay 0.4 eV too low on silicon, on average, with ZrO₂'s 0.9 eV too low, and 0.4 eV too high on Ge and GaAs. Barriers for holes weren't scored. The channel's gap, which the barrier for electrons subtracts, is unchecked, as are the density, the permittivity and the bonds.", "properties": {}}, "caveats": ["The channel's faces keep much of the shape that the potential gave them. In trials, about three quarters of silicon's bonds to the insulator outlasted the DFT melt, and a third of Ge's and GaAs's. A silica-rich glass may melt only in part, as half or more of a silica layer's bonds outlasted it too.", "A stack has a gap if r²SCAN gives it over 0.3 eV at its one k-point. The others are averaged in, and the mean is unsound if they are the majority.", "By our own rule, a cell is partly crystallised if its cations' strongest Bragg peak is over half a perfect crystal's. Glassy ones have 0.15 to 0.4 of it, and some lie between.", "The hybrid's gaps of these glasses can miss those of real films by about 2 eV either way. Silica's is 9.9 eV against a measured 8.9 (Afanas'ev and Stesmans, 2000)."], "against_photoemission": "This very pair wasn't compared. In the check's Al₂O₃ on InGaAs₂, without the DFT melt, the insulator's conduction edge over the channel's valence edge is 0.27 eV below one group's measured value, and the barrier for holes is 1.33 eV above what follows from that group's gap of the insulator. In the check's HfO₂ on InGaAs₂, without the DFT melt, the insulator's conduction edge over the channel's valence edge is within 0.1 eV of one group's measured value, and the barrier for holes is 0.55 eV above what follows from that group's gap of the insulator. This design may miss by another amount.", "this_stack": {"electron_barrier_ev": 3.326, "hole_barrier_ev": 2.796, "r2scan_gap_at_one_k_point_ev": 1.223}, "mean_of_all_stacks": {"electron_barrier_ev": 3.178, "hole_barrier_ev": 2.944, "percent_with_a_gap": 75.0}, "partly_crystallised": false, "strongest_bragg_peak_of_the_cations": 0.19, "mean_atom_of_the_channel_faces": {"bonds_to_insulator_anions": 2.0, "bonds_to_insulator_cations": 0.188, "bonds_along_the_face": 0.0, "share_with_under_four_bonds": 0.062}, "largest_force_left_ev_angstrom": 0.15, "without_the_dft_melt": {"electron_barrier_ev": 2.933, "hole_barrier_ev": 3.188}, "share_of_face_bonds_that_outlasted_the_dft_melt": 0.23, "share_of_insulator_bonds_that_outlasted_it": 0.13, "oxygen_oxygen_bonds": 0, "structure_from_learned_potential": {"lattice_angstrom": [[11.782, 0.0, 0.0], [0.0, 11.782, 0.0], [0.0, 0.0, 32.932]], "sites_fractional": [["Ga", 0.0187, 0.995, 0.4447], ["In", 0.2767, 0.2779, 0.4361], ["Ga", 0.0014, 0.5492, 0.4495], ["In", 0.2968, 0.7657, 0.447], ["Ga", 0.5094, 0.9933, 0.4371], ["In", 0.7249, 0.1956, 0.4596], ["Ga", 0.5209, 0.4855, 0.441], ["In", 0.7217, 0.7247, 0.4579], ["As", 0.1089, 0.3943, 0.4063], ["As", 0.3931, 0.1289, 0.3979], ["As", 0.1352, 0.8694, 0.4037], ["As", 0.4042, 0.6246, 0.4011], ["As", 0.6333, 0.3495, 0.4034], ["As", 0.889, 0.1255, 0.4073], ["As", 0.6268, 0.8632, 0.3995], ["As", 0.8754, 0.6451, 0.4027], ["Ga", 0.0005, 0.2577, 0.3605], ["In", 0.2527, 0.0033, 0.3566], ["Ga", 0.0013, 0.7551, 0.3582], ["In", 0.2523, 0.5046, 0.3591], ["Ga", 0.5066, 0.2541, 0.3555], ["In", 0.7559, 0.0025, 0.3586], ["Ga", 0.5053, 0.754, 0.3554], ["In", 0.7533, 0.4996, 0.3599], ["As", 0.1151, 0.125, 0.313], ["As", 0.385, 0.375, 0.313], ["As", 0.1151, 0.625, 0.313], ["As", 0.385, 0.875, 0.313], ["As", 0.6151, 0.125, 0.313], ["As", 0.885, 0.375, 0.313], ["As", 0.6151, 0.625, 0.313], ["As", 0.885, 0.875, 0.313], ["Ga", 0.0, 0.0, 0.2683], ["In", 0.25, 0.25, 0.2683], ["Ga", 0.0, 0.5, 0.2683], ["In", 0.25, 0.75, 0.2683], ["Ga", 0.5, 0.0, 0.2683], ["In", 0.75, 0.25, 0.2683], ["Ga", 0.5, 0.5, 0.2683], ["In", 0.75, 0.75, 0.2683], ["As", 0.1151, 0.375, 0.2236], ["As", 0.385, 0.125, 0.2236], ["As", 0.1151, 0.875, 0.2236], ["As", 0.385, 0.625, 0.2236], ["As", 0.6151, 0.375, 0.2236], ["As", 0.885, 0.125, 0.2236], ["As", 0.6151, 0.875, 0.2236], ["As", 0.885, 0.625, 0.2236], ["Ga", 0.0, 0.25, 0.1789], ["In", 0.25, 0.0, 0.1789], ["Ga", 0.0, 0.75, 0.1789], ["In", 0.25, 0.5, 0.1789], ["Ga", 0.5, 0.25, 0.1789], ["In", 0.75, 0.0, 0.1789], ["Ga", 0.5, 0.75, 0.1789], ["In", 0.75, 0.5, 0.1789], ["As", 0.1151, 0.125, 0.1342], ["As", 0.385, 0.375, 0.1342], ["As", 0.1151, 0.625, 0.1342], ["As", 0.385, 0.875, 0.1342], ["As", 0.6151, 0.125, 0.1342], ["As", 0.885, 0.375, 0.1342], ["As", 0.6151, 0.625, 0.1342], ["As", 0.885, 0.875, 0.1342], ["Ga", 0.9992, 0.004, 0.089], ["In", 0.252, 0.2491, 0.0869], ["Ga", 0.0022, 0.4988, 0.0914], ["In", 0.2484, 0.7507, 0.0889], ["Ga", 0.5017, 0.0, 0.0911], ["In", 0.7455, 0.2576, 0.0874], ["Ga", 0.5029, 0.4959, 0.0911], ["In", 0.7471, 0.7571, 0.0901], ["As", 0.1286, 0.3967, 0.0465], ["As", 0.3946, 0.1152, 0.043], ["As", 0.123, 0.8838, 0.0402], ["As", 0.3929, 0.625, 0.0482], ["As", 0.6014, 0.3747, 0.0419], ["As", 0.893, 0.1362, 0.0455], ["As", 0.6214, 0.8908, 0.0451], ["As", 0.8806, 0.6242, 0.0473], ["Ga", 0.0053, 0.2772, 0.0053], ["In", 0.2914, 0.972, 0.994], ["Ga", 0.0208, 0.728, 0.009], ["In", 0.2924, 0.4913, 0.9969], ["Ga", 0.4982, 0.2283, 0.9888], ["In", 0.7415, 0.0383, 0.0016], ["Ga", 0.5049, 0.7572, 0.0065], ["In", 0.7097, 0.5371, 0.0062], ["O", 0.1613, 0.7008, 0.6392], ["O", 0.3465, 0.2337, 0.6821], ["O", 0.9174, 0.0956, 0.8465], ["O", 0.8985, 0.4726, 0.48], ["Al", 0.647, 0.6423, 0.9233], ["Al", 0.942, 0.0247, 0.5192], ["O", 0.9028, 0.7208, 0.6772], ["Hf", 0.2425, 0.2587, 0.9475], ["Al", 0.4742, 0.8391, 0.701], ["O", 0.8883, 0.3174, 0.586], ["O", 0.922, 0.745, 0.5965], ["O", 0.2346, 0.6881, 0.877], ["O", 0.745, 0.537, 0.9448], ["O", 0.4036, 0.966, 0.6942], ["Hf", 0.3676, 0.7492, 0.9184], ["Al", 0.2776, 0.5952, 0.8351], ["Hf", 0.9072, 0.9367, 0.6007], ["O", 0.3687, 0.3268, 0.9824], ["O", 0.2899, 0.2644, 0.8898], ["O", 0.9226, 0.1015, 0.5689], ["Hf", 0.6494, 0.8443, 0.7645], ["Al", 0.9064, 0.8467, 0.7062], ["Al", 0.2804, 0.382, 0.8594], ["Hf", 0.5237, 0.4601, 0.5804], ["Al", 0.6161, 0.501, 0.7412], ["Hf", 0.7543, 0.6793, 0.5799], ["Al", 0.2558, 0.6493, 0.5402], ["Al", 0.3607, 0.9095, 0.5157], ["Al", 0.6025, 0.6366, 0.657], ["O", 0.1617, 0.477, 0.8644], ["Hf", 0.7846, 0.6961, 0.8494], ["Al", 0.004, 0.4604, 0.853], ["O", 0.7396, 0.1495, 0.6221], ["O", 0.0335, 0.4022, 0.8015], ["O", 0.798, 0.3039, 0.8051], ["Al", 0.3115, 0.1738, 0.8187], ["O", 0.006, 0.9165, 0.5521], ["Al", 0.1744, 0.4106, 0.781], ["O", 0.9799, 0.5364, 0.902], ["O", 0.4795, 0.9285, 0.5495], ["O", 0.4059, 0.9191, 0.8217], ["O", 0.9404, 0.9026, 0.4825], ["O", 0.3153, 0.8574, 0.6083], ["Hf", 0.8426, 0.5411, 0.6908], ["O", 0.1821, 0.364, 0.7311], ["O", 0.9554, 0.9871, 0.7041], ["Hf", 0.7679, 0.2033, 0.5607], ["O", 0.3881, 0.4094, 0.4579], ["Hf", 0.5693, 0.1713, 0.6186], ["Hf", 0.8585, 0.4231, 0.9254], ["O", 0.2459, 0.0723, 0.8498], ["Al", 0.3219, 0.4053, 0.507], ["Hf", 0.9503, 0.9351, 0.8393], ["O", 0.6615, 0.3547, 0.5893], ["O", 0.7354, 0.3107, 0.9066], ["Hf", 0.3054, 0.0828, 0.7113], ["O", 0.4552, 0.7215, 0.6692], ["O", 0.5289, 0.9566, 0.9037], ["O", 0.4011, 0.679, 0.8205], ["Hf", 0.3276, 0.6372, 0.6395], ["O", 0.6091, 0.1367, 0.56], ["O", 0.2779, 0.4901, 0.6655], ["O", 0.561, 0.985, 0.6276], ["Hf", 0.2117, 0.9099, 0.8468], ["Al", 0.082, 0.0063, 0.6729], ["O", 0.1362, 0.7342, 0.5597], ["O", 0.3102, 0.902, 0.8976], ["Hf", 0.1434, 0.5791, 0.9205], ["Al", 0.8484, 0.0751, 0.6767], ["O", 0.3015, 0.0899, 0.9464], ["O", 0.7847, 0.8877, 0.8487], ["O", 0.4433, 0.4005, 0.5361], ["Al", 0.7903, 0.4291, 0.6086], ["O", 0.4887, 0.4473, 0.7242], ["O", 0.654, 0.1818, 0.9777], ["O", 0.6621, 0.6073, 0.7053], ["O", 0.65, 0.8357, 0.4973], ["O", 0.2596, 0.3116, 0.8114], ["O", 0.4271, 0.3155, 0.6137], ["O", 0.3486, 0.6118, 0.5822], ["O", 0.6005, 0.5125, 0.7926], ["Hf", 0.0136, 0.2213, 0.6044], ["Al", 0.189, 0.1377, 0.5212], ["O", 0.0772, 0.9577, 0.7999], ["Hf", 0.5333, 0.5793, 0.8396], ["O", 0.6765, 0.57, 0.8726], ["O", 0.5083, 0.6777, 0.8993], ["O", 0.1719, 0.9725, 0.7184], ["Al", 0.1271, 0.8824, 0.7584], ["O", 0.3977, 0.8322, 0.9731], ["Al", 0.3828, 0.7994, 0.7921], ["O", 0.8148, 0.8289, 0.7487], ["O", 0.1217, 0.3099, 0.6408], ["O", 0.905, 0.3644, 0.9765], ["O", 0.6007, 0.6659, 0.9765], ["O", 0.3973, 0.9141, 0.4635], ["O", 0.6033, 0.993, 0.782], ["O", 0.4983, 0.5279, 0.6397], ["Hf", 0.6951, 0.9347, 0.899], ["O", 0.2994, 0.6205, 0.9489], ["O", 0.3579, 0.1069, 0.7706], ["O", 0.7616, 0.9008, 0.5713], ["O", 0.8268, 0.6903, 0.5191], ["O", 0.2664, 0.0158, 0.5268], ["O", 0.7019, 0.1092, 0.8845], ["O", 0.6216, 0.8665, 0.7], ["O", 0.1037, 0.2041, 0.9722], ["Al", 0.1722, 0.8208, 0.6038], ["O", 0.9307, 0.7551, 0.8195], ["O", 0.3121, 0.7642, 0.5108], ["O", 0.9704, 0.0984, 0.6438], ["O", 0.7838, 0.1715, 0.7061], ["O", 0.3846, 0.4884, 0.8547], ["Al", 0.6462, 0.1988, 0.9232], ["O", 0.7402, 0.3128, 0.511], ["O", 0.7738, 0.9623, 0.9486], ["O", 0.9948, 0.5392, 0.6519], ["O", 0.1992, 0.0934, 0.6577], ["O", 0.0685, 0.8931, 0.877], ["O", 0.5863, 0.2826, 0.6703], ["Hf", 0.8208, 0.225, 0.8561], ["Hf", 0.7647, 0.4854, 0.5115], ["Hf", 0.2817, 0.2106, 0.6224], ["O", 0.0586, 0.0948, 0.4937], ["O", 0.6254, 0.5807, 0.5567], ["O", 0.4961, 0.1911, 0.9278], ["Al", 0.0047, 0.6838, 0.639], ["O", 0.0662, 0.8993, 0.6328], ["O", 0.2365, 0.8197, 0.7874], ["Al", 0.7277, 0.2993, 0.6921], ["Al", 0.6619, 0.8906, 0.6484], ["O", 0.7325, 0.7563, 0.9049], ["Hf", 0.6437, 0.9715, 0.5277], ["O", 0.9642, 0.4343, 0.7193], ["O", 0.8327, 0.5209, 0.5674], ["Hf", 0.8758, 0.4332, 0.7785], ["O", 0.1599, 0.1899, 0.5735], ["O", 0.1859, 0.4294, 0.9467], ["O", 0.2513, 0.2652, 0.5005], ["O", 0.3962, 0.0989, 0.6064], ["O", 0.6464, 0.5547, 0.4704], ["O", 0.6487, 0.7558, 0.6253], ["Hf", 0.9855, 0.761, 0.5218], ["O", 0.7377, 0.4119, 0.7304], ["O", 0.0588, 0.6698, 0.4799], ["O", 0.6547, 0.7289, 0.8115], ["O", 0.8127, 0.3838, 0.6591], ["O", 0.5986, 0.0688, 0.4751], ["Hf", 0.1088, 0.4287, 0.6842], ["O", 0.0716, 0.6734, 0.963], ["O", 0.2215, 0.5468, 0.7901], ["O", 0.4511, 0.1425, 0.8396], ["O", 0.0248, 0.7889, 0.7389], ["Hf", 0.402, 0.0647, 0.8961], ["Al", 0.4752, 0.0375, 0.8017], ["Hf", 0.4359, 0.3834, 0.6755], ["O", 0.7396, 0.5689, 0.6323], ["O", 0.7944, 0.0808, 0.5125], ["Al", 0.4287, 0.953, 0.6001], ["O", 0.8795, 0.5352, 0.8295], ["O", 0.804, 0.9371, 0.6557], ["O", 0.9387, 0.3369, 0.8767], ["Al", 0.9182, 0.7235, 0.7689], ["O", 0.478, 0.7969, 0.7519], ["O", 0.238, 0.5221, 0.5154], ["O", 0.8599, 0.5977, 0.7514]]}, "structure_after_r2scan_melt": {"lattice_angstrom": [[11.782, 0.0, 0.0], [0.0, 11.782, 0.0], [0.0, 0.0, 32.932]], "sites_fractional": [["Ga", 0.02, 0.0076, 0.4559], ["In", 0.2792, 0.268, 0.4444], ["Ga", 0.0201, 0.5271, 0.4489], ["In", 0.2454, 0.7526, 0.4476], ["Ga", 0.494, 0.9988, 0.4493], ["In", 0.7283, 0.192, 0.4681], ["Ga", 0.5053, 0.4887, 0.4329], ["In", 0.7214, 0.7118, 0.4463], ["As", 0.1205, 0.3815, 0.4044], ["As", 0.3978, 0.1303, 0.4024], ["As", 0.1151, 0.879, 0.4023], ["As", 0.3905, 0.6379, 0.4014], ["As", 0.6369, 0.353, 0.4055], ["As", 0.8903, 0.1291, 0.4126], ["As", 0.6177, 0.8744, 0.407], ["As", 0.8897, 0.6303, 0.4022], ["Ga", 0.001, 0.2571, 0.3616], ["In", 0.2544, 0.0033, 0.3593], ["Ga", 0.9993, 0.7578, 0.3579], ["In", 0.2531, 0.5028, 0.358], ["Ga", 0.5099, 0.2545, 0.3576], ["In", 0.7562, 0.0039, 0.3625], ["Ga", 0.5066, 0.762, 0.3572], ["In", 0.7521, 0.4985, 0.3605], ["As", 0.1151, 0.125, 0.313], ["As", 0.385, 0.375, 0.313], ["As", 0.1151, 0.625, 0.313], ["As", 0.385, 0.875, 0.313], ["As", 0.6151, 0.125, 0.313], ["As", 0.885, 0.375, 0.313], ["As", 0.6151, 0.625, 0.313], ["As", 0.885, 0.875, 0.313], ["Ga", 0.0, 0.0, 0.2683], ["In", 0.25, 0.25, 0.2683], ["Ga", 0.0, 0.5, 0.2683], ["In", 0.25, 0.75, 0.2683], ["Ga", 0.5, 0.0, 0.2683], ["In", 0.75, 0.25, 0.2683], ["Ga", 0.5, 0.5, 0.2683], ["In", 0.75, 0.75, 0.2683], ["As", 0.1151, 0.375, 0.2236], ["As", 0.385, 0.125, 0.2236], ["As", 0.1151, 0.875, 0.2236], ["As", 0.385, 0.625, 0.2236], ["As", 0.6151, 0.375, 0.2236], ["As", 0.885, 0.125, 0.2236], ["As", 0.6151, 0.875, 0.2236], ["As", 0.885, 0.625, 0.2236], ["Ga", 0.0, 0.25, 0.1789], ["In", 0.25, 0.0, 0.1789], ["Ga", 0.0, 0.75, 0.1789], ["In", 0.25, 0.5, 0.1789], ["Ga", 0.5, 0.25, 0.1789], ["In", 0.75, 0.0, 0.1789], ["Ga", 0.5, 0.75, 0.1789], ["In", 0.75, 0.5, 0.1789], ["As", 0.1151, 0.125, 0.1342], ["As", 0.385, 0.375, 0.1342], ["As", 0.1151, 0.625, 0.1342], ["As", 0.385, 0.875, 0.1342], ["As", 0.6151, 0.125, 0.1342], ["As", 0.885, 0.375, 0.1342], ["As", 0.6151, 0.625, 0.1342], ["As", 0.885, 0.875, 0.1342], ["Ga", 0.9999, 0.9997, 0.087], ["In", 0.2448, 0.2501, 0.0871], ["Ga", 0.0079, 0.4871, 0.0908], ["In", 0.2592, 0.7437, 0.0882], ["Ga", 0.5053, 0.9964, 0.0888], ["In", 0.7538, 0.2422, 0.0878], ["Ga", 0.5048, 0.4969, 0.0899], ["In", 0.7557, 0.7459, 0.0885], ["As", 0.1376, 0.4029, 0.0423], ["As", 0.371, 0.0953, 0.0443], ["As", 0.1179, 0.8615, 0.0409], ["As", 0.3993, 0.6206, 0.04], ["As", 0.6022, 0.3593, 0.0415], ["As", 0.8948, 0.1355, 0.0364], ["As", 0.6279, 0.8805, 0.0427], ["As", 0.8711, 0.5954, 0.0453], ["Ga", 0.0225, 0.2877, 0.9941], ["In", 0.2833, 0.9501, 0.9905], ["Ga", 0.0237, 0.6966, 0.0121], ["In", 0.3462, 0.4767, 0.9828], ["Ga", 0.4833, 0.2207, 0.0016], ["In", 0.7242, 0.0384, 0.997], ["Ga", 0.5246, 0.7479, 0.9972], ["In", 0.7164, 0.4964, 0.9958], ["O", 0.6084, 0.7173, 0.6146], ["O", 0.3802, 0.3129, 0.7347], ["O", 0.5891, 0.0985, 0.8419], ["O", 0.7568, 0.5104, 0.5449], ["Al", 0.7406, 0.7545, 0.8405], ["Al", 0.2576, 0.5641, 0.5729], ["O", 0.6522, 0.0465, 0.7211], ["Hf", 0.0672, 0.1015, 0.9195], ["Al", 0.3132, 0.3208, 0.689], ["O", 0.9985, 0.5194, 0.5646], ["O", 0.8818, 0.0706, 0.6108], ["O", 0.4856, 0.9671, 0.8928], ["O", 0.9784, 0.9343, 0.9208], ["O", 0.3954, 0.1303, 0.79], ["Hf", 0.6136, 0.5913, 0.9119], ["Al", 0.4296, 0.8326, 0.9105], ["Hf", 0.0597, 0.3847, 0.6067], ["O", 0.7243, 0.4387, 0.9346], ["O", 0.4073, 0.3252, 0.6439], ["O", 0.5118, 0.1303, 0.5716], ["Hf", 0.4725, 0.9935, 0.8215], ["Al", 0.8714, 0.5651, 0.8355], ["Al", 0.2429, 0.2865, 0.939], ["Hf", 0.204, 0.0767, 0.6553], ["Al", 0.352, 0.8482, 0.6747], ["Hf", 0.3813, 0.5829, 0.7188], ["Al", 0.3631, 0.4112, 0.5113], ["Al", 0.7615, 0.9763, 0.6166], ["Al", 0.0235, 0.0603, 0.5963], ["O", 0.1328, 0.2042, 0.9673], ["Hf", 0.1115, 0.8162, 0.9108], ["Al", 0.1155, 0.5796, 0.8478], ["O", 0.3915, 0.4158, 0.8106], ["O", 0.0109, 0.2297, 0.766], ["O", 0.583, 0.1278, 0.9741], ["Al", 0.5042, 0.7583, 0.7854], ["O", 0.2818, 0.277, 0.5092], ["Al", 0.0753, 0.5996, 0.7589], ["O", 0.0614, 0.6495, 0.8898], ["O", 0.6461, 0.3048, 0.6022], ["O", 0.6312, 0.6452, 0.9731], ["O", 0.7838, 0.2488, 0.5258], ["O", 0.0211, 0.0717, 0.5441], ["Hf", 0.7075, 0.6289, 0.7527], ["O", 0.0423, 0.7493, 0.7483], ["O", 0.1421, 0.4462, 0.8696], ["Hf", 0.7776, 0.2086, 0.586], ["O", 0.3876, 0.4118, 0.4568], ["Hf", 0.5468, 0.2121, 0.6326], ["Hf", 0.5948, 0.0948, 0.9081], ["O", 0.0165, 0.5696, 0.8098], ["Al", 0.3931, 0.0387, 0.5824], ["Hf", 0.123, 0.9138, 0.74], ["O", 0.8456, 0.2005, 0.709], ["O", 0.4789, 0.488, 0.9395], ["Hf", 0.0137, 0.2147, 0.7075], ["O", 0.1865, 0.8392, 0.5022], ["O", 0.8571, 0.7172, 0.8079], ["O", 0.3622, 0.0835, 0.6319], ["Hf", 0.6039, 0.557, 0.5256], ["O", 0.7239, 0.8824, 0.6589], ["O", 0.2852, 0.4696, 0.6841], ["O", 0.8308, 0.6377, 0.6422], ["Hf", 0.2591, 0.8194, 0.8322], ["Al", 0.9057, 0.7962, 0.7652], ["O", 0.8271, 0.8239, 0.595], ["O", 0.1023, 0.8488, 0.8546], ["Hf", 0.0538, 0.5035, 0.926], ["Al", 0.2229, 0.3242, 0.86], ["O", 0.1804, 0.9716, 0.9401], ["O", 0.7641, 0.5155, 0.7998], ["O", 0.1501, 0.0769, 0.481], ["Al", 0.602, 0.4384, 0.7021], ["O", 0.737, 0.5112, 0.7027], ["O", 0.5454, 0.2533, 0.9067], ["O", 0.32, 0.8275, 0.6206], ["O", 0.5009, 0.6842, 0.5382], ["O", 0.5262, 0.7231, 0.9022], ["O", 0.6775, 0.1025, 0.6288], ["O", 0.5015, 0.4309, 0.5289], ["O", 0.4127, 0.6378, 0.7786], ["Hf", 0.7015, 0.192, 0.7366], ["Al", 0.7402, 0.7527, 0.632], ["O", 0.2444, 0.94, 0.6936], ["Hf", 0.6191, 0.8841, 0.7121], ["O", 0.975, 0.534, 0.7272], ["O", 0.3344, 0.3328, 0.8957], ["O", 0.7966, 0.1423, 0.7938], ["Al", 0.319, 0.5468, 0.8013], ["O", 0.4214, 0.8383, 0.9668], ["Al", 0.7021, 0.1978, 0.8305], ["O", 0.6211, 0.2751, 0.7879], ["O", 0.4328, 0.8185, 0.8308], ["O", 0.7561, 0.1537, 0.8813], ["O", 0.9539, 0.3901, 0.9551], ["O", 0.3683, 0.9329, 0.4707], ["O", 0.7581, 0.6356, 0.8733], ["O", 0.612, 0.573, 0.465], ["Hf", 0.8423, 0.0016, 0.8909], ["O", 0.2843, 0.8012, 0.8991], ["O", 0.2195, 0.5467, 0.7599], ["O", 0.4919, 0.513, 0.6771], ["O", 0.3266, 0.715, 0.6942], ["O", 0.2798, 0.0496, 0.5471], ["O", 0.9172, 0.464, 0.8793], ["O", 0.9501, 0.9388, 0.7668], ["O", 0.9798, 0.0808, 0.8564], ["Al", 0.1081, 0.7208, 0.5209], ["O", 0.7241, 0.9897, 0.9359], ["O", 0.723, 0.9908, 0.5597], ["O", 0.9853, 0.3444, 0.6662], ["O", 0.5513, 0.4761, 0.8677], ["O", 0.2454, 0.6366, 0.8347], ["Al", 0.2534, 0.1005, 0.8069], ["O", 0.592, 0.0599, 0.4897], ["O", 0.0738, 0.6531, 0.9639], ["O", 0.1273, 0.9619, 0.6129], ["O", 0.4837, 0.9192, 0.5666], ["O", 0.1402, 0.0488, 0.7783], ["O", 0.5807, 0.4889, 0.7543], ["Hf", 0.9641, 0.0923, 0.7966], ["Hf", 0.8903, 0.4144, 0.5354], ["Hf", 0.4668, 0.7488, 0.5899], ["O", 0.3814, 0.5939, 0.6047], ["O", 0.4888, 0.8949, 0.6778], ["O", 0.3629, 0.2938, 0.9754], ["Al", 0.255, 0.9736, 0.5001], ["O", 0.183, 0.6979, 0.5688], ["O", 0.5342, 0.9068, 0.7722], ["Al", 0.4744, 0.3812, 0.9016], ["Al", 0.3717, 0.4739, 0.6378], ["O", 0.566, 0.7182, 0.7325], ["Hf", 0.8409, 0.8615, 0.5315], ["O", 0.0606, 0.7572, 0.6337], ["O", 0.0208, 0.5346, 0.6369], ["Hf", 0.826, 0.3339, 0.9041], ["O", 0.9763, 0.7528, 0.5429], ["O", 0.9207, 0.1791, 0.9287], ["O", 0.2763, 0.5219, 0.5241], ["O", 0.8847, 0.3305, 0.5948], ["O", 0.926, 0.4436, 0.4787], ["O", 0.735, 0.7597, 0.5071], ["Hf", 0.1486, 0.1809, 0.538], ["O", 0.7846, 0.774, 0.7334], ["O", 0.1072, 0.6405, 0.4747], ["O", 0.2404, 0.2505, 0.8146], ["O", 0.2408, 0.8438, 0.7731], ["O", 0.9072, 0.9348, 0.4838], ["Hf", 0.9616, 0.6664, 0.6013], ["O", 0.193, 0.4312, 0.9511], ["O", 0.1966, 0.228, 0.6852], ["O", 0.2997, 0.9922, 0.84], ["O", 0.0586, 0.3188, 0.5454], ["Hf", 0.6168, 0.4307, 0.8122], ["Al", 0.3692, 0.2832, 0.7851], ["Hf", 0.9014, 0.4968, 0.6778], ["O", 0.1167, 0.1806, 0.6073], ["O", 0.6168, 0.2921, 0.693], ["Al", 0.5826, 0.0215, 0.5434], ["O", 0.7327, 0.3395, 0.8507], ["O", 0.764, 0.8931, 0.8563], ["O", 0.0604, 0.0558, 0.6962], ["Al", 0.175, 0.8147, 0.6088], ["O", 0.1657, 0.2198, 0.8932], ["O", 0.2244, 0.4441, 0.6039], ["O", 0.6327, 0.7046, 0.807]]}, "structure_after_r2scan": {"lattice_angstrom": [[11.782, 0.0, 0.0], [0.0, 11.782, 0.0], [0.0, 0.0, 32.932]], "sites_fractional": [["Ga", 0.0199, 0.0085, 0.4532], ["In", 0.2745, 0.2719, 0.4446], ["Ga", 0.0155, 0.5337, 0.4497], ["In", 0.2421, 0.7513, 0.4494], ["Ga", 0.4902, 0.9995, 0.4487], ["In", 0.7234, 0.1977, 0.468], ["Ga", 0.5033, 0.4922, 0.4338], ["In", 0.7182, 0.7229, 0.4506], ["As", 0.1152, 0.3838, 0.4063], ["As", 0.3917, 0.131, 0.4016], ["As", 0.1139, 0.8781, 0.4028], ["As", 0.3837, 0.6369, 0.4016], ["As", 0.6313, 0.351, 0.4057], ["As", 0.887, 0.1317, 0.4121], ["As", 0.6115, 0.8735, 0.4057], ["As", 0.8826, 0.6366, 0.4046], ["Ga", 0.9981, 0.2561, 0.3614], ["In", 0.2516, 0.0018, 0.359], ["Ga", 0.9985, 0.7543, 0.3581], ["In", 0.2497, 0.5011, 0.3588], ["Ga", 0.5057, 0.2524, 0.3572], ["In", 0.7558, 0.0029, 0.3624], ["Ga", 0.5011, 0.7564, 0.3573], ["In", 0.7546, 0.4973, 0.3609], ["As", 0.1151, 0.125, 0.313], ["As", 0.385, 0.375, 0.313], ["As", 0.1151, 0.625, 0.313], ["As", 0.385, 0.875, 0.313], ["As", 0.6151, 0.125, 0.313], ["As", 0.885, 0.375, 0.313], ["As", 0.6151, 0.625, 0.313], ["As", 0.885, 0.875, 0.313], ["Ga", 0.0, 0.0, 0.2683], ["In", 0.25, 0.25, 0.2683], ["Ga", 0.0, 0.5, 0.2683], ["In", 0.25, 0.75, 0.2683], ["Ga", 0.5, 0.0, 0.2683], ["In", 0.75, 0.25, 0.2683], ["Ga", 0.5, 0.5, 0.2683], ["In", 0.75, 0.75, 0.2683], ["As", 0.1151, 0.375, 0.2236], ["As", 0.385, 0.125, 0.2236], ["As", 0.1151, 0.875, 0.2236], ["As", 0.385, 0.625, 0.2236], ["As", 0.6151, 0.375, 0.2236], ["As", 0.885, 0.125, 0.2236], ["As", 0.6151, 0.875, 0.2236], ["As", 0.885, 0.625, 0.2236], ["Ga", 0.0, 0.25, 0.1789], ["In", 0.25, 0.0, 0.1789], ["Ga", 0.0, 0.75, 0.1789], ["In", 0.25, 0.5, 0.1789], ["Ga", 0.5, 0.25, 0.1789], ["In", 0.75, 0.0, 0.1789], ["Ga", 0.5, 0.75, 0.1789], ["In", 0.75, 0.5, 0.1789], ["As", 0.1151, 0.125, 0.1342], ["As", 0.385, 0.375, 0.1342], ["As", 0.1151, 0.625, 0.1342], ["As", 0.385, 0.875, 0.1342], ["As", 0.6151, 0.125, 0.1342], ["As", 0.885, 0.375, 0.1342], ["As", 0.6151, 0.625, 0.1342], ["As", 0.885, 0.875, 0.1342], ["Ga", 0.9975, 0.0052, 0.0862], ["In", 0.242, 0.2534, 0.0866], ["Ga", 0.0065, 0.4908, 0.0899], ["In", 0.2524, 0.7457, 0.0877], ["Ga", 0.5011, 0.9957, 0.0892], ["In", 0.7555, 0.2471, 0.0869], ["Ga", 0.5022, 0.4971, 0.0886], ["In", 0.7532, 0.749, 0.0887], ["As", 0.1373, 0.4052, 0.0425], ["As", 0.3712, 0.1022, 0.0449], ["As", 0.1232, 0.8746, 0.0402], ["As", 0.4002, 0.6265, 0.0402], ["As", 0.605, 0.3644, 0.0423], ["As", 0.896, 0.1407, 0.0357], ["As", 0.6259, 0.8823, 0.0435], ["As", 0.8762, 0.6059, 0.0444], ["Ga", 0.0257, 0.2936, 0.993], ["In", 0.2898, 0.9581, 0.989], ["Ga", 0.0252, 0.7126, 0.012], ["In", 0.3529, 0.4826, 0.9827], ["Ga", 0.4839, 0.225, 0.0014], ["In", 0.7235, 0.039, 0.9984], ["Ga", 0.5259, 0.7522, 0.9971], ["In", 0.7212, 0.5058, 0.9968], ["O", 0.6047, 0.7259, 0.6211], ["O", 0.3732, 0.343, 0.7387], ["O", 0.5916, 0.1031, 0.842], ["O", 0.7529, 0.512, 0.544], ["Al", 0.7389, 0.7558, 0.8427], ["Al", 0.2574, 0.5678, 0.5729], ["O", 0.6497, 0.0492, 0.7256], ["Hf", 0.0727, 0.1145, 0.9181], ["Al", 0.3115, 0.3303, 0.6916], ["O", 0.9926, 0.5185, 0.5661], ["O", 0.8846, 0.0757, 0.618], ["O", 0.485, 0.9736, 0.8924], ["O", 0.9809, 0.9422, 0.9222], ["O", 0.3957, 0.1413, 0.7902], ["Hf", 0.6148, 0.5935, 0.9119], ["Al", 0.4319, 0.8385, 0.9099], ["Hf", 0.0585, 0.384, 0.6062], ["O", 0.731, 0.4471, 0.9364], ["O", 0.4047, 0.3232, 0.646], ["O", 0.5075, 0.1372, 0.5725], ["Hf", 0.4744, 0.9976, 0.8228], ["Al", 0.8791, 0.5778, 0.8381], ["Al", 0.2473, 0.2958, 0.9383], ["Hf", 0.2068, 0.0821, 0.6565], ["Al", 0.3535, 0.8533, 0.6752], ["Hf", 0.3687, 0.5836, 0.7181], ["Al", 0.3582, 0.4118, 0.5108], ["Al", 0.772, 0.9803, 0.6299], ["Al", 0.0223, 0.0652, 0.599], ["O", 0.1407, 0.2102, 0.9673], ["Hf", 0.1144, 0.8267, 0.9114], ["Al", 0.1162, 0.5887, 0.8483], ["O", 0.3417, 0.4179, 0.8186], ["O", 0.0134, 0.2321, 0.765], ["O", 0.5806, 0.1293, 0.9734], ["Al", 0.5073, 0.7553, 0.7875], ["O", 0.2762, 0.2793, 0.509], ["Al", 0.0712, 0.6052, 0.7587], ["O", 0.0599, 0.6622, 0.8894], ["O", 0.6512, 0.2989, 0.603], ["O", 0.6331, 0.6513, 0.9728], ["O", 0.7828, 0.2576, 0.5243], ["O", 0.0131, 0.0755, 0.5472], ["Hf", 0.7084, 0.6283, 0.7524], ["O", 0.0416, 0.7545, 0.7508], ["O", 0.1486, 0.4604, 0.8719], ["Hf", 0.7761, 0.1977, 0.5841], ["O", 0.3867, 0.4115, 0.4575], ["Hf", 0.5438, 0.2108, 0.632], ["Hf", 0.5991, 0.0988, 0.9087], ["O", 0.019, 0.572, 0.8094], ["Al", 0.3941, 0.0385, 0.5823], ["Hf", 0.1238, 0.9163, 0.7404], ["O", 0.845, 0.2002, 0.7085], ["O", 0.4846, 0.4915, 0.9388], ["Hf", 0.0108, 0.2172, 0.7067], ["O", 0.1866, 0.8388, 0.5048], ["O", 0.8684, 0.728, 0.816], ["O", 0.3647, 0.0844, 0.6321], ["Hf", 0.5986, 0.5512, 0.5267], ["O", 0.7344, 0.8792, 0.6681], ["O", 0.2756, 0.4745, 0.6813], ["O", 0.836, 0.6455, 0.6397], ["Hf", 0.2611, 0.8275, 0.8324], ["Al", 0.9084, 0.8024, 0.771], ["O", 0.8085, 0.8545, 0.5981], ["O", 0.1064, 0.8629, 0.8551], ["Hf", 0.0623, 0.5178, 0.927], ["Al", 0.2357, 0.342, 0.8578], ["O", 0.185, 0.9834, 0.9391], ["O", 0.7827, 0.5235, 0.7995], ["O", 0.1494, 0.077, 0.4812], ["Al", 0.5987, 0.4396, 0.7046], ["O", 0.7353, 0.5137, 0.7015], ["O", 0.556, 0.2573, 0.9063], ["O", 0.3219, 0.8338, 0.6208], ["O", 0.5096, 0.6859, 0.5413], ["O", 0.5303, 0.7289, 0.9027], ["O", 0.6708, 0.0921, 0.6299], ["O", 0.496, 0.4254, 0.531], ["O", 0.4158, 0.6337, 0.7778], ["Hf", 0.7033, 0.1949, 0.7376], ["Al", 0.7416, 0.7608, 0.6341], ["O", 0.2442, 0.9435, 0.693], ["Hf", 0.6189, 0.8855, 0.7168], ["O", 0.9697, 0.5457, 0.7265], ["O", 0.3422, 0.3399, 0.8959], ["O", 0.8025, 0.1399, 0.7943], ["Al", 0.3098, 0.5551, 0.8008], ["O", 0.4249, 0.8454, 0.9662], ["Al", 0.7099, 0.1969, 0.8323], ["O", 0.6341, 0.2774, 0.7906], ["O", 0.4346, 0.8201, 0.8316], ["O", 0.7576, 0.1499, 0.883], ["O", 0.9613, 0.4048, 0.9565], ["O", 0.3652, 0.9321, 0.4708], ["O", 0.7556, 0.6348, 0.8748], ["O", 0.6078, 0.5782, 0.4665], ["Hf", 0.845, 0.0006, 0.8918], ["O", 0.2855, 0.8072, 0.8993], ["O", 0.2154, 0.5581, 0.7579], ["O", 0.4878, 0.5131, 0.6795], ["O", 0.3259, 0.7199, 0.6939], ["O", 0.2795, 0.0486, 0.5473], ["O", 0.9238, 0.4773, 0.881], ["O", 0.9538, 0.9452, 0.7697], ["O", 0.9819, 0.0872, 0.8583], ["Al", 0.0987, 0.7284, 0.5226], ["O", 0.7291, 0.9965, 0.9372], ["O", 0.7327, 0.0308, 0.5524], ["O", 0.9856, 0.3495, 0.6671], ["O", 0.5572, 0.4741, 0.8657], ["O", 0.2424, 0.6498, 0.8334], ["Al", 0.2536, 0.1037, 0.8062], ["O", 0.5856, 0.0683, 0.4885], ["O", 0.0762, 0.6695, 0.9629], ["O", 0.1298, 0.9675, 0.6138], ["O", 0.4899, 0.9253, 0.5659], ["O", 0.1408, 0.0502, 0.7786], ["O", 0.591, 0.4843, 0.7578], ["Hf", 0.9688, 0.0979, 0.7975], ["Hf", 0.8851, 0.4117, 0.5349], ["Hf", 0.4697, 0.7544, 0.5918], ["O", 0.3785, 0.5982, 0.6051], ["O", 0.4905, 0.8978, 0.6811], ["O", 0.3664, 0.3017, 0.9751], ["Al", 0.2516, 0.9734, 0.5012], ["O", 0.1715, 0.6983, 0.5713], ["O", 0.5375, 0.9052, 0.7747], ["Al", 0.4823, 0.3823, 0.9014], ["Al", 0.3633, 0.4726, 0.6366], ["O", 0.5711, 0.7173, 0.7338], ["Hf", 0.8404, 0.8853, 0.5336], ["O", 0.0615, 0.7634, 0.6366], ["O", 0.0263, 0.5355, 0.6379], ["Hf", 0.8394, 0.3453, 0.9066], ["O", 0.9696, 0.765, 0.5468], ["O", 0.9291, 0.1994, 0.9297], ["O", 0.2807, 0.5303, 0.524], ["O", 0.8893, 0.3196, 0.5933], ["O", 0.9235, 0.4453, 0.4792], ["O", 0.7361, 0.7827, 0.5086], ["Hf", 0.1449, 0.1809, 0.5374], ["O", 0.7878, 0.7754, 0.7408], ["O", 0.0999, 0.647, 0.477], ["O", 0.2255, 0.2474, 0.815], ["O", 0.2425, 0.8487, 0.7731], ["O", 0.9166, 0.9376, 0.4846], ["Hf", 0.9718, 0.6654, 0.6023], ["O", 0.2013, 0.4424, 0.9505], ["O", 0.2022, 0.2301, 0.6883], ["O", 0.3032, 0.9994, 0.8387], ["O", 0.0598, 0.3209, 0.545], ["Hf", 0.6456, 0.4331, 0.8147], ["Al", 0.3527, 0.2918, 0.7866], ["Hf", 0.9014, 0.5008, 0.6777], ["O", 0.1181, 0.1862, 0.6084], ["O", 0.6112, 0.2905, 0.6945], ["Al", 0.5849, 0.0335, 0.5425], ["O", 0.754, 0.3394, 0.8515], ["O", 0.7597, 0.8938, 0.8593], ["O", 0.0604, 0.0582, 0.6944], ["Al", 0.1738, 0.8209, 0.6109], ["O", 0.1686, 0.2351, 0.8931], ["O", 0.2265, 0.4439, 0.6026], ["O", 0.6368, 0.7024, 0.808]]}, "definitions": "The barrier for holes is the channel's valence edge less the insulator's, and that for electrons is the insulator's conduction edge less the channel's. By our own rule, the glass's valence edge passes over one filled level for every 20 anions, which in oxides usually puts it 0.2 to 0.7 eV under the highest, and with nitrogen can put it further. Its conduction edge passes over up to as many empty levels that are spread over fewer than ten atoms.", "run_times": ["r²SCAN and HSE06 on the channel's crystal in our DFT code (8 atoms): 279 s on 16 vCPUs (AMD EPYC).", "melt, quench and vibrations of the glass with PET-MAD, 6 runs (110 atoms): 1,183 to 3,055 s each on 4 vCPUs (AMD EPYC, Intel Xeon).", "r²SCAN relaxation of the glass in our DFT code, 6 runs (110 atoms): 103 to 421 s each on 16 vCPUs (AMD EPYC, Intel Xeon).", "levels of the glass in our DFT code, once with HSE06 and twice with dielectric-dependent PBE0, 6 runs (110 atoms): 289 to 497 s each on 16 vCPUs (AMD EPYC).", "melt and quench of the insulator on the channel with PET-MAD, 4 runs (254 atoms): 802 to 1,471 s each on 16 vCPUs (AMD EPYC, Intel Xeon).", "r²SCAN dynamics of the stack in our DFT code, 156 runs (254 atoms): 1,475 to 5,889 s each on 16 vCPUs (AMD EPYC, Intel Xeon).", "r²SCAN relaxation of the stack in our DFT code, 8 runs (254 atoms): 331 to 896 s each on 16 vCPUs (AMD EPYC)."]}